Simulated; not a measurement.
{"formula": "YTiGe", "space_group": "I4/mmm", "property": "magnetic ground state among collinear orders", "method": {"name": "r²SCAN", "program": "dft", "known_error": "On metals with no moment on V to Ni or in an f shell in our tests, it told rightly whether a magnet has a net moment or is an antiferromagnet in 4 of 7, gave moments to 7 of 18 that have no magnetic order, and made weak magnets' moments several times too large. Its competing phases and elements may have used one too. Put on one zero, their energies agreed within 0.13 meV per atom in nine of ten, but about one magnetic run in fifty ended in another state."}, "notes": ["The moments are spins alone, and a site's is that within a sphere whose radius is about 0.4 of its atom's shortest bond.", "The polarisation is averaged over about 0.1 eV.", "r²SCAN can give a metal moments that are too large, or that the real one lacks, and can choose the wrong order."], "caution": "Some of these results are doubtful; see the notes after them.", "structure": {"cell": {"a": 4.057, "c": 15.437}, "sites": [["Y", "4e", 0, 0, 0.1745], ["Ti", "4c", 0, 0.5, 0], ["Ge", "4e", 0, 0, 0.378]], "relaxed_in": "r²SCAN", "starting_structure": "a calculated one from the Materials Project"}, "values": {"magnetic_order": "ferromagnetic", "kind_of_order_is_decided_in_this_method": true, "net_moment_μB_per_formula_unit": 1.83, "magnetisation_T": 0.34, "site_moments_μB": {"Y": 0.23, "Ti": 0.99, "Ge": -0.08}, "spin_polarisation_at_fermi_level_percent": 42, "list_of_orders": [{"order": "parallel spins", "energy_meV_per_magnetic_atom": 0}, {"order": "spins opposed in none of the Ti–Ti pairs at 2.87 Å and half at 7.72 Å", "energy_meV_per_magnetic_atom": 48}, {"order": "spins opposed in none of the Ti–Ti pairs at 2.87 Å and all at 7.72 Å", "energy_meV_per_magnetic_atom": 94}, {"order": "spins opposed in half of the Ti–Ti pairs at 2.87 Å and half at 7.72 Å (0.8 μB on Ti)", "energy_meV_per_magnetic_atom": 135}, {"order": "spins opposed in all of the Ti–Ti pairs at 2.87 Å and none at 7.72 Å (0.2 μB on Ti)", "energy_meV_per_magnetic_atom": 214}]}, "ground_state": {"method": "r²SCAN", "program": "dft", "energy_above_hull_meV_per_atom": 0}, "notes_on_the_results": {"notes": ["By their coarse meshes of k-points, the list's energies can be several meV off.", "This is the lowest state found from ten collinear starts. The list's distances and energies, per Ti, are from rougher runs with fewer k-points, on the structure relaxed from parallel spins. With the two compared states relaxed and with the full k-points, the best other state of short period lies 88 meV per Ti higher. An order that turns over less often, as with two layers up and two down, lies closer to parallel spins, at +45 meV per Ti with the full k-points, but isn't counted as the best other state. The list leaves out further states, from +136 up."]}}